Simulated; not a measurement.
{"series": "Core levels after adsorption of F on the close-packed faces of bare metals", "what_changes": "the metal", "about": "These values are gathered from the members' own records, and the series may have further members that aren't given here. A pair of members is compared in the methods that have both. The methods disagree on it if two put it in opposite orders, each by more than any stated margin, and it's otherwise too close to tell if one is within that margin. Signs are counted likewise. A percentage is null where the mean size is within the margin. Agreement between methods doesn't show that they're right.", "quantities": [{"quantity": "F 1s binding energy from the Fermi level, in eV", "methods_and_checks": ["Plane-wave PAW DFT in VASP 6.6.1, as the difference of total energies with and without a core hole, corrected on a surface for the hole's periodic images. Each functional takes the same structure, which r²SCAN+rVV10 in our DFT code relaxed, mostly from a learned potential's proposal. Each element's binding energies are tied to one measured line, so the functionals' agreement on their size shows little, and it's their changes between members that test them. The runs have a frozen core, and on our test molecules r²SCAN's 2p shifts of Al, Si, P and S were on average 6 to 7% larger than all-electron PySCF's, by up to 0.6 eV, and some metals' were off by as large a share or more. A small shift whose initial- and final-state parts nearly cancel can be off by a larger one. A member with unlike atoms of an element gives the sort that its note names. Unless the quantity names an element, that atom can be of another element from one member to the next, as the one that binds comes first. Outside metals each face has its own zero, its vacuum level, so a change of binding energy between faces includes that of their potentials, and spectra wouldn't show it as it stands. Members can differ in their site and coverage, and their own records have the known errors."], "members": [{"member": "bare Al(111)", "note": "1s of F, bonded to Al of the surface; its sort is unchecked against measurements", "r²SCAN": 683.85, "RPBE": 683.83, "PBEsol": 683.94}, {"member": "bare Co(0001)", "note": "1s of F, bonded to 3 Co of the surface; its sort is unchecked against measurements", "r²SCAN": 683.77, "RPBE": 683.77, "PBEsol": 683.87}, {"member": "bare Cu(111)", "note": "1s of F, bonded to 3 Cu of the surface; its sort is unchecked against measurements", "r²SCAN": 683.06, "RPBE": 683.08, "PBEsol": 683.15}, {"member": "bare Mo(110)", "note": "1s of F, bonded to 3 Mo of the surface; its sort is unchecked against measurements", "r²SCAN": 684.64, "RPBE": 684.59, "PBEsol": 684.72}, {"member": "bare Ru(0001)", "note": "1s of F, bonded to 3 Ru of the surface; its sort is unchecked against measurements", "r²SCAN": 683.15, "RPBE": 683.18, "PBEsol": 683.3}, {"member": "bare Rh(111)", "note": "1s of F, bonded to 3 Rh of the surface; its sort is unchecked against measurements", "r²SCAN": 682.73, "RPBE": 682.77, "PBEsol": 682.88}, {"member": "bare W(110)", "note": "1s of F, bonded to 2 W of the surface; its sort is unchecked against measurements", "r²SCAN": 684.23, "RPBE": 684.26, "PBEsol": 684.37}, {"member": "bare Ir(111)", "note": "1s of F, bonded to Ir of the surface; its sort is unchecked against measurements", "r²SCAN": 681.76, "RPBE": 681.89, "PBEsol": 681.95}, {"member": "bare Pt(111)", "note": "1s of F, bonded to Pt of the surface; its sort is unchecked against measurements", "r²SCAN": 681.34, "RPBE": 681.46, "PBEsol": 681.5}], "agreement": {"margin": 0.1, "all methods": {"on_each_member's_sign": {"agree": 9, "disagree": 0}, "on_each_pair's_order": {"agree": 34, "disagree": 0, "too_close_to_tell": 2}}, "RPBE against r²SCAN": {"on_each_member's_sign": {"agree": 9, "disagree": 0}, "on_each_pair's_order": {"agree": 34, "disagree": 0, "too_close_to_tell": 2}, "mean_difference": 0.0333, "mean_absolute_difference_as_percent_of_the_mean_size": 0.0, "mean_absolute_difference_in_changes_between_members_as_percent_of_their_mean_size": 5.2}, "PBEsol against r²SCAN": {"on_each_member's_sign": {"agree": 9, "disagree": 0}, "on_each_pair's_order": {"agree": 34, "disagree": 0, "too_close_to_tell": 2}, "mean_difference": 0.128, "mean_absolute_difference_as_percent_of_the_mean_size": 0.0, "mean_absolute_difference_in_changes_between_members_as_percent_of_their_mean_size": 3.5}}}, {"quantity": "shift from the substrate's own line, of a surface atom that the species has changed, in eV", "methods_and_checks": ["Plane-wave PAW DFT in VASP 6.6.1, as the difference of total energies with and without a core hole, corrected on a surface for the hole's periodic images. Each functional takes the same structure, which r²SCAN+rVV10 in our DFT code relaxed, mostly from a learned potential's proposal. Each element's binding energies are tied to one measured line, so the functionals' agreement on their size shows little, and it's their changes between members that test them. The runs have a frozen core, and on our test molecules r²SCAN's 2p shifts of Al, Si, P and S were on average 6 to 7% larger than all-electron PySCF's, by up to 0.6 eV, and some metals' were off by as large a share or more. A small shift whose initial- and final-state parts nearly cancel can be off by a larger one. A member with unlike atoms of an element gives the sort that its note names. Unless the quantity names an element, that atom can be of another element from one member to the next, as the one that binds comes first. Outside metals each face has its own zero, its vacuum level, so a change of binding energy between faces includes that of their potentials, and spectra wouldn't show it as it stands. Members can differ in their site and coverage, and their own records have the known errors."], "members": [{"member": "bare Al(111)", "note": "2p3/2 of surface Al bonded to 6 Al, and to F of the species; its sort is unchecked against measurements", "r²SCAN": 0.29, "RPBE": 0.31, "PBEsol": 0.3}, {"member": "bare Co(0001)", "note": "2p3/2 of surface Co bonded to 9 Co, and to F of the species; its own record has a doubt; its sort is unchecked against measurements", "r²SCAN": -0.11, "RPBE": -0.18, "PBEsol": -0.2}, {"member": "bare Cu(111)", "note": "2p3/2 of surface Cu bonded to 9 Cu, and to F of the species; its sort is unchecked against measurements", "r²SCAN": -0.46, "RPBE": -0.47, "PBEsol": -0.47}, {"member": "bare Mo(110)", "note": "3d5/2 of surface Mo bonded to 10 Mo, and to F of the species; its sort is unchecked against measurements", "r²SCAN": -0.07, "RPBE": -0.1, "PBEsol": -0.09}, {"member": "bare Ru(0001)", "note": "3d5/2 of surface Ru bonded to 9 Ru, and to F of the species; its sort is unchecked against measurements", "r²SCAN": -0.27, "RPBE": -0.26, "PBEsol": -0.23}, {"member": "bare Rh(111)", "note": "3d5/2 of surface Rh bonded to 9 Rh, and to F of the species; its sort is unchecked against measurements", "r²SCAN": -0.38, "RPBE": -0.39, "PBEsol": -0.38}, {"member": "bare W(110)", "note": "4f7/2 of surface W bonded to 10 W, and to F of the species; its sort is unchecked against measurements", "r²SCAN": 0.03, "RPBE": 0.03, "PBEsol": 0.04}, {"member": "bare Ir(111)", "note": "4f7/2 of surface Ir bonded to 9 Ir, and to F of the species; its sort is unchecked against measurements", "r²SCAN": 0.13, "RPBE": 0.12, "PBEsol": 0.14}, {"member": "bare Pt(111)", "note": "4f7/2 of surface Pt bonded to 9 Pt, and to F of the species; its sort is unchecked against measurements", "r²SCAN": 0.46, "RPBE": 0.38, "PBEsol": 0.37}], "agreement": {"margin": 0.1, "all methods": {"on_each_member's_sign": {"agree": 7, "disagree": 0, "too_close_to_tell": 2}, "on_each_pair's_order": {"agree": 30, "disagree": 0, "too_close_to_tell": 6}}, "RPBE against r²SCAN": {"on_each_member's_sign": {"agree": 7, "disagree": 0, "too_close_to_tell": 2}, "on_each_pair's_order": {"agree": 30, "disagree": 0, "too_close_to_tell": 6}, "mean_difference": -0.02, "mean_absolute_difference_as_percent_of_the_mean_size": 10.9, "mean_absolute_difference_in_changes_between_members_as_percent_of_their_mean_size": 10.6}, "PBEsol against r²SCAN": {"on_each_member's_sign": {"agree": 7, "disagree": 0, "too_close_to_tell": 2}, "on_each_pair's_order": {"agree": 30, "disagree": 0, "too_close_to_tell": 6}, "mean_difference": -0.0156, "mean_absolute_difference_as_percent_of_the_mean_size": 12.7, "mean_absolute_difference_in_changes_between_members_as_percent_of_their_mean_size": 13.6}}}]}